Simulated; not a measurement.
{"formula": "Sb2Te2O7", "space_group": "C2/m", "property": "electric field gradients and quadrupole couplings", "method": {"name": "r²SCAN+rVV10", "program": "dft", "known_error": "In our tests on 74 crystals, 83 quadrupole couplings of various elements lay typically 10% from the measured ones, and within 25% four times in five, though small ones can be far off."}, "notes": ["The gradients are for atoms at rest. Vzz is the tensor's principal value of largest size. A coupling is the size of eQVzz/h, for the isotope's tabulated quadrupole moment Q (Stone, IAEA, INDC(NDS)-0833, 2021). A site's number counts its element's sites in the structure's order.", "Spin–orbit coupling is left out, which can move the gradients at and beside Sb and Te. In our tests it moved some heavy elements' by next to nothing, and Bi's in Bi₂Se₃ by over half.", "The remaining notes are on the crystal's structure and ground state.", "The gap in r²SCAN+rVV10 is typically 20 to 30% too narrow, by our tests."], "caution": "Some of these results are doubtful; see the notes after them.", "structure": {"cell": {"a": 8.134, "b": 7.549, "c": 5.798, "beta": 100.29}, "sites": [["Sb", "4g", 0, 0.2847, 0], ["Te", "4i", 0.2443, 0, 0.5604], ["O", "2c", 0, 0, 0.5], ["O", "4i", 0.4768, 0, 0.2106], ["O", "8j", 0.2476, 0.1914, 0.7713]], "relaxed_in": "r²SCAN+rVV10", "starting_structure": "a calculated one from the Alexandria database"}, "values": {"sites": {"Sb": {"Vzz_1e21_V_per_m2": -40.1, "asymmetry": 0.34, "Vzz_axis": "along b", "isotope": "121Sb", "quadrupole_coupling_size_MHz": 527, "highest_NQR_line_MHz": 155}, "Te": {"Vzz_1e21_V_per_m2": -50.0, "asymmetry": 0.62}, "O1": {"Vzz_1e21_V_per_m2": 14.7, "asymmetry": 0.09, "isotope": "17O", "quadrupole_coupling_size_MHz": 9.08, "highest_NQR_line_MHz": 2.72}, "O2": {"Vzz_1e21_V_per_m2": -7.64, "asymmetry": 0.86, "isotope": "17O", "quadrupole_coupling_size_MHz": 4.73, "highest_NQR_line_MHz": 1.28}, "O3": {"Vzz_1e21_V_per_m2": 9.37, "asymmetry": 0.34, "isotope": "17O", "quadrupole_coupling_size_MHz": 5.8, "highest_NQR_line_MHz": 1.7}}}, "ground_state": {"method": "r²SCAN+rVV10", "program": "dft", "energy_above_hull_meV_per_atom": 124, "magnetic_order": "none"}, "notes_on_the_results": {"notes": ["By Löwdin's projections, Sb's p orbital along the axis of Vzz holds 0.80 electrons, and the two across it 0.51 each on average. These counts move charge from anions to cations, so they compare only between sites with like neighbours, and to about 0.03 electron. In our tests such counts followed large changes of a gradient, but not always those of about 10%.", "Where the asymmetry is near 1, Vzz's sign and axis say little."]}, "run_times": {"this_property": ["r²SCAN+rVV10 single point with electric field gradients (11 atoms, 240 k-points): 7 s on 16 vCPUs (AMD EPYC).", "r²SCAN+rVV10 single point (11 atoms, 240 k-points): 6 s on 16 vCPUs (AMD EPYC).", "Together these used 3.5 vCPU-minutes."]}}